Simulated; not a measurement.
{"formula": "VFeNiRu", "space_group": "Pmmm", "property": "magnetocrystalline anisotropy and orbital moments", "method": {"name": "r²SCAN with spin–orbit coupling, in the projected form, by second variation, summed by tetrahedra", "program": "dft", "known_error": "On 20 ferromagnetic metals in our tests, given their measured structures and orders, it had the measured easy direction for 16 and the anisotropy constant within a factor of two for 10, but another order can reverse its sign. r²SCAN has no unique form for spins that can tilt. On 60 random magnets with small cells, in the DFT code but with smearing, older PAW data and coarser k-meshes, the spin–orbit part in its multicollinear form, which we trust less, differed from the projected form's by a median of 21%, and had the other sign for 6. In the projected form, second variation came within 10% of self-consistent runs for 56 of the 58 of those that had both."}, "notes": ["In the calculated order, spins are opposed in all of the Fe–V pairs at 2.64 Å and in none of the Fe–Fe pairs at 3.53 Å. The real crystal's pattern can be another.", "The anisotropy field is 2K/M, the magnetic hardness is √(K/μ₀M²), and the bound on the energy product is for a coercivity as large as that field.", "The anisotropy is for 0 K, and includes the dipolar energy. We haven't tested the orbital moments against measurements.", "The remaining notes are on the crystal's structure and ground state.", "r²SCAN puts the magnetic metals Cr, Fe and Co too low in energy beside many of their compounds, so one that has been made can seem unstable, most of all where that element is among its competing phases.", "r²SCAN can give a metal moments that are too large, or that the real one lacks, and can choose the wrong order."], "values": {"anisotropy_constant_MJ_per_m3": 1.13, "anisotropy_energy_meV_per_magnetic_atom": 0.17, "easy_axis": "b", "hard_axis": "c", "direction_is_clear_of_the_k_point_error": true, "anisotropy_field_T": 4.9, "magnetic_hardness_parameter": 2.06, "bound_on_the_energy_product_kJ_per_m3": 66, "spin_magnetisation_T": 0.58, "orbital_moments_μB": {"spins along b": {"V": -0.011, "Fe": 0.059, "Ni": 0.018, "Ru": 0.026}, "spins along a": {"V": -0.017, "Fe": 0.055, "Ni": 0.016, "Ru": 0.027}}}, "structure": {"cell": {"a": 3.534, "b": 3.629, "c": 3.83}, "sites": [["V", "1a", 0, 0, 0], ["Fe", "1g", 0, 0.5, 0.5], ["Ni", "1d", 0.5, 0, 0.5], ["Ru", "1f", 0.5, 0.5, 0]], "relaxed_in": "r²SCAN", "starting_structure": "a calculated one from the Alexandria database"}, "ground_state": {"method": "r²SCAN", "program": "dft", "energy_above_hull_meV_per_atom": 54, "magnetic_order": "ferrimagnetic"}, "notes_on_the_results": {"notes": ["Spin–orbit coupling is added to the collinear state by second variation. In r²SCAN the spin moments within atomic spheres are V −1.12, Fe 2.84, Ni 0.34, Ru 0.64 μB. The magnetic atoms are taken to be those of V and Fe.", "The easiest direction is b. Spins along a cost 0.173 meV per magnetic atom more, and along c, the hardest, 0.247. The barrier between the first two is K = 1.13 MJ/m³, to within about 0.05 from the k-points and how they are summed.", "In meV per magnetic atom, the energy along a less that along b is made of +0.204 from spin–orbit coupling in second variation with smearing, +0.002 from removing the smearing and −0.032 from the dipolar fields between the atoms (without a sample's shape). Half the change in each element's spin–orbit energy is V −0.012, Fe +0.051, Ni −0.014, Ru +0.173. That splits what two elements cause together equally between them, and would add up to the first part if second order were exact.", "Orbital moments are means over a site's atoms, projected on orthogonalised (Löwdin) atomic orbitals, in second variation, and positive where parallel to the atom's spin.", "The dipolar part is summed over the spin density of the run without spin–orbit coupling. It leaves out each atom's field on itself, taking an atom to be all the points that lie nearest to it. With touching spheres as the atoms, it would be −0.033 meV per magnetic atom, in place of −0.032.", "In its projected form, r²SCAN sees the spin density only along the direction that is being tested, so a tilt of the spins away from that direction has no exchange field.", "The finest k-mesh has 6,912 points. The directions' energies are summed on it by tetrahedra, which have no smearing but converge more slowly with the k-mesh. The density, the spin and orbital moments and the elements' shares have a Gaussian smearing of 0.1 eV. The PAW data and the cutoff, of 561 eV, are the defaults of the DFT code."]}, "run_times": {"this_property": ["r²SCAN single point (4 atoms, 864 k-points, spin-polarised): 20 s on 4 vCPUs (Intel Xeon).", "NumPy and SciPy, dipolar sum over the spin density: 2 s on 4 vCPUs (Intel Xeon).", "r²SCAN single point with force-theorem magnetic anisotropy, continued from the converged state (4 atoms, 864 k-points, 6,912-point k-mesh for the non-self-consistent bands, spin-polarised): 2.9 min on 4 vCPUs (Intel Xeon).", "Together these used 13 vCPU-minutes."]}}